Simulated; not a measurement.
{"formula": "ZnBeTe2", "space_group": "Pmn2_1", "property": "point defect", "of": {"defect": "N on Te's site", "site": ["Te", "2a", 0, 0.3887, 0.2672]}, "method": {"name": "r²SCAN+rVV10 supercell at one k-point, searched from several starting structures in PBEsol, corrected for its size, and set against HSE06's band edges", "program": "VASP 6.6.1, with our DFT code for the band edges and the permittivity, and pydefect 0.10.1 for the correction", "known_error": "Twenty-four acceptors' levels were 0.26 eV from measured ones on average, and mostly too deep; formation energies were 0.5 eV off for Schottky and Frenkel pairs, nearly all in halides, and a like calculation of neutral oxygen vacancies was 0.8 eV off."}, "notes": ["N₂ is taken as no richer than at 1000 K and 1 bar, and all else is at 0 K.", "The remaining notes are on the crystal's structure and ground state.", "The gap in r²SCAN+rVV10 is typically 20 to 30% too narrow, by our tests.", "With spin–orbit coupling a gap in r²SCAN+rVV10 is usually too narrow, so it needn't be nearer the real one than the gap without."], "caution": "Some of these results are doubtful; see the notes after them.", "structure": {"cell": {"a": 4.134, "b": 8.298, "c": 5.859}, "sites": [["Zn", "2a", 0, 0.1342, 0], ["Be", "2a", 0, 0.6169, 0.0014], ["Te", "2a", 0, 0.3887, 0.2672], ["Te", "2a", 0, 0.8625, 0.229]], "relaxed_in": "r²SCAN+rVV10", "starting_structure": "a calculated one from the Alexandria database"}, "values": {"host_band_gap_eV": 2.63, "stable_charges": [0, -1], "transition_levels": [{"charges": "0/-1", "above_valence_band_eV": 0.06, "below_conduction_band_eV": 2.56, "kind": "shallow acceptor"}], "formation_energy_with_fermi_level_at_valence_band_top_eV": {"0": 3.28, "-1": 3.34}, "formation_energy_with_fermi_level_in_mid_gap_eV": 2.03, "growth_for_these_energies": {"favours_the_defect": "most", "chemical_potentials_from_elements_at_0_K_eV": {"N": -1.77, "Te": 0.0}, "in_equilibrium_with": ["the phases into which the crystal would decompose, in its place", "elemental Te", "solid BeTe from the Materials Project", "solid Be₃N₂ from the Materials Project"]}}, "ground_state": {"method": "r²SCAN+rVV10", "program": "our DFT code", "energy_above_hull_meV_per_atom": 13, "magnetic_order": "none"}, "notes_on_the_results": {"notes": ["Charges from +1 to −1 were calculated, in a supercell of 48 atoms whose images lie 10.2 Å apart. There, at one mean-value k-point, away from Γ, VASP relaxed ten defect structures with PBEsol, and then, with r²SCAN+rVV10, the best at each charge that the defect held. A relaxation stops, often at its first step in the second functional, once it is predicted to gain under 4 meV more in the first or 8 meV in the second, and that gain is counted. One that runs out of steps may have up to 50 meV left. The size correction (after Kumagai and Oba) uses a static permittivity of 9.2 to 9.4 by axis. Of two sites it is on the one that is lowest at a charge of −1, by 0.42 eV in PBEsol. Its other charges were started only there, and on another site its levels may differ.", "Aligned by the mean electrostatic potential, HSE06's valence-band top lies 0.27 eV below r²SCAN+rVV10's, and its conduction-band bottom 0.17 eV above r²SCAN+rVV10's, whose gap is 2.19 eV with the supercell's settings. These values leave out spin–orbit coupling, which narrows the ground state's gap by 0.25 eV. Unless it is said below, a deep level stays put while those edges move, so its depth changes by that edge's shift.", "The level (0/−1) is shallow: no deeper state of its hole was found by a search that began in PBEsol, and a hydrogen-like model with a calculated band mass of 0.4 free-electron masses binds it by roughly 0.063 eV.", "At a charge of −1, it has 3 Be at 1.69 Å and 1 Zn at 2.07 Å, where Te had 3 Be at 2.45 to 2.48 Å and 1 Zn at 2.63 Å, and 3 Be atoms have moved 0.8 Å towards the defect's site.", "These energies put the crystal 13 meV per atom above its competing phases of other formulas, which is within the functional's error, so it is taken as level with them, which narrows the chemical potentials' range or fixes them.", "With the Fermi level at the valence-band top, the formation energy is 5.00 eV at a charge of +1. By these runs that charge is never stable, and in a larger cell the defect may not keep it.", "Only the nearest neighbours are listed, so longer bonds may be left out. HSE06 often makes so wide a gap too narrow, by a few tenths of an eV or, in the widest, by over 2 eV, so levels may lie further from one edge or both than is given, and one just inside the true gap may be missed. The edges' error also passes into the formation energies of charged states, and of those with a shallow or localised carrier."]}, "run_times": {"this_property": ["Our DFT code, r²SCAN single point, 2 runs (8 atoms): 7 s (48 k-points) and 15 s (210 k-points) on 4 vCPUs (AMD EPYC).", "Our DFT code, r²SCAN single point with band energies, 2 runs (8 atoms, 48 k-points): 13 s (bands at 18 k-points) and 26 s (bands at 87 k-points) on 4 vCPUs (AMD EPYC).", "Our DFT code, HSE06 single point with band energies (8 atoms, 64 k-points, bands at 1 k-point): 46 s on 16 vCPUs (Intel Xeon).", "Our DFT code, r²SCAN single point with band energies (8 atoms, 108 k-points, bands at 4 k-points): 11 s on 4 vCPUs (Intel Xeon).", "Our DFT code, r²SCAN DFPT Γ-point phonons, permittivity and Born charges with their ground state (8 atoms, 80 k-points, 350-point k-mesh for the density and further k-points of its own for the field's response): 74 s on 16 vCPUs (Intel Xeon).", "pydefect, finite-size charge corrections, 9 runs: 2 to 3 s each on 4 vCPUs (AMD EPYC), summing to 19 s.", "Its runs, timed or not, include those on the perfect crystal, and any on an element, but not those behind its hull of competing phases."]}}